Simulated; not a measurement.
{"formula": "MoCo2Rh", "space_group": "Amm2", "property": "magnetic ground state among collinear orders", "method": {"name": "r²SCAN", "program": "dft", "known_error": "On metals of V to Ni other than oxides and halides in our tests, it told rightly whether a magnet has a net moment or is an antiferromagnet in 82 of 96, made strong magnets' net moments 14% too large on average, and gave moments to 13 of 22 that have no magnetic order. Its competing phases and elements may have used any of our builds. Put on one zero, their energies agreed within 0.13 meV per atom in nine of ten, but about one magnetic run in fifty ended in another state."}, "notes": ["The moments are spins alone, and a site's is that within a sphere whose radius is about 0.4 of its atom's shortest bond.", "A label such as Mo2 counts that element's sites, in the structure's order.", "r²SCAN puts the magnetic metals Cr, Fe and Co too low in energy beside many of their compounds, so one that has been made can seem unstable, most of all where that element is among its competing phases.", "Plain r²SCAN's moments in the antiferromagnetic metals that we tested were about right where the measured ones are large, but 1 to 2 μB too high where those are about 2 μB or less. Plain r²SCAN also gives moments, small or large, to many metals that have no magnetic order."], "caution": "Some of these results are doubtful; see the notes after them.", "values": {"magnetic_order": "antiferromagnetic", "kind_of_order_is_decided_in_this_method": true, "net_moment_μB_per_formula_unit": 0.0, "site_moments_μB": {"Mo2": [0.07, -0.07], "Co1": [1.46, -1.46], "Co2": [1.43, -1.43], "Co3": [1.59, -1.59], "Rh": [0.15, -0.15]}, "list_of_orders": [{"order": "the ground state's order (spins opposed in none of the Co2–Co3 pairs at 2.56 Å, all of the Co1–Co3 pairs at 2.60 Å and none at 2.63 Å)", "energy_meV_per_magnetic_atom": -34}, {"order": "spins opposed in none of the Co2–Co3 pairs at 2.56 Å, none of the Co1–Co3 pairs at 2.60 Å and all at 2.63 Å", "energy_meV_per_magnetic_atom": -18.3}, {"order": "parallel spins", "energy_meV_per_magnetic_atom": 0}]}, "structure": {"cell": {"a": 4.219, "b": 5.257, "c": 9.071}, "sites": [["Mo", "2a", 0, 0, 0], ["Mo", "2b", 0.5, 0, 0.3422], ["Co", "2a", 0, 0, 0.5082], ["Co", "2b", 0.5, 0, 0.838], ["Co", "4d", 0, 0.2469, 0.7603], ["Rh", "4e", 0.5, 0.2454, 0.5931]], "relaxed_in": "r²SCAN", "starting_structure": "a calculated one from the Open Quantum Materials Database"}, "ground_state": {"method": "r²SCAN", "program": "dft", "energy_above_hull_meV_per_atom": 94}, "notes_on_the_results": {"notes": ["By their coarse meshes of k-points, the list's energies can be several meV off.", "Spins are parallel out to 2.60 Å, and opposed in all of the Co1–Co3 pairs at 2.61 Å and in none at 2.63 Å.", "This is the lowest state found from 16 collinear starts. The list's distances and energies, per Co, are from rougher runs with fewer k-points, on the structure relaxed from parallel spins. With the two compared states relaxed and with the full k-points, this state lies 36 meV per Co below parallel spins. The list leaves out further states, from +3.9 up."]}}